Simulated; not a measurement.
{"formula": "Pd4Pt4Bi", "space_group": "I4/mmm", "property": "plasma frequency and Fermi velocity", "method": {"name": "r²SCAN", "program": "The DFT code and BoltzTraP2 26.3.1", "known_error": "In our tests on 28 metals, its plasma frequencies missed the measured ones by 13% in the median and were mostly too high, most of all in the magnets Fe and FeSn, at 1.7 and 2.6 times the measured."}, "notes": ["BoltzTraP2 interpolated the bands from 150 irreducible k-points. The sums over the Fermi surface are at 300 K, without spin–orbit coupling. The plasma frequency is Drude's, unscreened. All electrons are taken to have one mean free path λ, which isn't calculated. Correlations that make electrons heavier are left out."], "values": {"plasma_frequency_eV": 4.68, "rms_fermi_velocity_1e5_m_per_s": 3.8, "resistivity_times_mean_free_path_1e-16_ohm_m2": 9.57, "lowest_plasma_frequency_eV": 4.45, "highest_plasma_frequency_eV": 5.12, "resistivity_times_mean_free_path_along_best_axis_1e-16_ohm_m2": 7.99, "resistivity_times_mean_free_path_along_worst_axis_1e-16_ohm_m2": 10.6}, "structure": {"cell": {"a": 8.515, "c": 3.969}, "sites": [["Pd", "8h", 0.3306, 0.3306, 0], ["Pt", "8i", 0.3378, 0, 0], ["Bi", "2a", 0, 0, 0]], "relaxed_in": "r²SCAN", "starting_structure": "a calculated one from the Alexandria database"}, "ground_state": {"method": "r²SCAN", "program": "dft", "energy_above_hull_meV_per_atom": 17, "magnetic_order": "none"}, "notes_on_the_results": {"notes": ["The plasma frequency is 4.45 eV in the ab plane and 5.12 along c, with a root mean square of 4.68. On their own k-mesh, these sums have 0.93 states per eV and atom at the Fermi level.", "The resistivity times λ is 10.6 × 10⁻¹⁶ Ω m² in the ab plane and 7.99 along c, with a harmonic mean of 9.57."]}, "run_times": {"this_property": ["r²SCAN single point with band energies (9 atoms, 320 k-points, bands at 78 k-points): 24 s on 4 vCPUs (AMD EPYC).", "r²SCAN single point with band energies, 2 runs (9 atoms, 320 k-points): 8 s (bands at 150 k-points) and 14 s (bands at 320 k-points) on 16 vCPUs (AMD EPYC).", "BoltzTraP2, band interpolation and Boltzmann transport, 2 runs (9 atoms, 8 bands): 9 s (78 irreducible k-points) and 9 s (150 irreducible k-points) on 4 vCPUs (AMD EPYC).", "Together these used 8.7 vCPU-minutes."]}}